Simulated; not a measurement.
{"formula": "Sm8CoGa3", "space_group": "P6_3mc", "property": "orbital make-up of the electronic states", "method": {"name": "r²SCAN, with Löwdin's projections of the states", "program": "our DFT code", "known_error": "In our tests on 61 crystals, our DFT code and VASP agreed within 0.05 eV on a centre and 1 point on a share nine times in ten, but another choice of orbitals often changes a share by 10 to 60% of itself, and typically moves a centre by 0.1 eV, or by 0.3 for an early metal's d and 0.7 for a metal's p."}, "notes": ["Our DFT code projects the states on free atoms' orbitals, made orthogonal by Löwdin's method, and our own script averages over energy, so counts and shares are approximate.", "A shell's centre is the mean energy of the middle 80% of its filled states, over all its element's atoms, and its marks are the means around their 10% and 90% points. Its count includes its share of the bonds, so a formally empty shell has one too.", "Energies are from the valence-band top, and states are counted down to −12 eV, or −17 for Sm 5d, Ga 4s and Ga 4p. A shell may have gaps between its marks, so its centre is a mean and needn't be a level. Weight in a distant band can pull a mark far out, and the centre too.", "The shares of the highest filled and the lowest empty state are means over any states that are degenerate with them. Those within 0.3 eV can differ, since a flatter band nearby can outweigh that state.", "The rest of the states lies in shells that aren't named, such as most elements' outer s, or in no orbital, as between the atoms. Most metals' empty p shells aren't projected on, so their neighbours' counts and shares take in part of that weight.", "The d shell of Sm is wide enough to take in part of the neighbours' states, so its weight in the filled states can be too high.", "The remaining notes are on the crystal's structure and ground state.", "Sm is calculated as trivalent, with its 4f electrons held in the core, so their moment and levels are left out. Its PAW file is pslibrary's, regenerated with an added f projector that was set by agreement with VASP.", "r²SCAN can choose the wrong magnetic order, or give one to a crystal that really has none."], "caution": "The crystal's structure or ground state is in some doubt; see the notes after the results.", "structure": {"cell": {"a": 10.225, "c": 7.028}, "sites": [["Sm", "2a", 0, 0, 0], ["Sm", "2b", "1/3", "2/3", 0.1028], ["Sm", "6c", 0.1714, 0.8286, 0.7821], ["Sm", "6c", 0.463, 0.537, 0.4829], ["Co", "2b", "1/3", "2/3", 0.7161], ["Ga", "6c", 0.164, 0.836, 0.2329]], "relaxed_in": "r²SCAN", "starting_structure": "a calculated one from the Materials Project"}, "values": {"filled_shells": {"Sm 5d": {"electrons_per_atom": 2.2, "centre_eV": -1.59, "lower_mark_eV": -4.1, "upper_mark_eV": -0.4}, "Co 3d": {"electrons_per_atom": 7.8, "centre_eV": -1.88, "lower_mark_eV": -2.6, "upper_mark_eV": -1.1}, "Ga 4s": {"electrons_per_atom": 1.2, "centre_eV": -6.21, "lower_mark_eV": -6.7, "upper_mark_eV": -5.1}, "Ga 4p": {"electrons_per_atom": 2.4, "centre_eV": -1.65, "lower_mark_eV": -2.8, "upper_mark_eV": -0.6}}, "shares_within_0.3_eV_of_the_valence_band_top_percent": {"Sm 5d": 64, "Ga 4p": 16, "Co 3d": 5, "Ga 4s": 1, "the rest": 13}, "shares_within_0.3_eV_of_the_conduction_band_bottom_percent": {"Sm 5d": 78, "Ga 4p": 7, "Co 3d": 6, "Ga 4s": 1, "the rest": 8}, "shares_of_the_highest_filled_state_percent": {"Sm 5d": 64, "Ga 4p": 20, "Co 3d": 3, "Ga 4s": 1, "the rest": 12}, "shares_of_the_lowest_empty_state_percent": {"Sm 5d": 69, "Co 3d": 18, "Ga 4p": 2, "the rest": 10}}, "ground_state": {"method": "r²SCAN", "program": "our DFT code", "energy_above_hull_meV_per_atom": 0, "magnetic_order_without_4f_moments": "antiferromagnetic", "kind_of_order_is_decided_in_this_method": false}, "notes_on_the_results": {"notes": ["The remaining notes are on the crystal's structure and ground state.", "The magnetic order is undecided, since the lowest states are too close to rank with confidence.", "Calculated moments can open a gap as narrow as this crystal's in one that is really a metal, as r²SCAN's do in TaSe₂, though a real gap may also be wider."]}, "run_times": {"this_property": ["Our DFT code, r²SCAN single point with density of states, 2 runs (48 atoms, 48 k-points, 196-point k-mesh for the density of states, spin-polarised): 17 to 28 min each on 16 vCPUs (AMD EPYC)."]}}